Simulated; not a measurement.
{"formula": "Ti2VRh9", "space_group": "P4/mmm", "property": "relaxed structure and formation energy", "method": {"name": "r²SCAN", "program": "dft", "known_error": "On alloys and other crystals with few anions or none in our tests, it missed measured formation enthalpies by 0.05 eV per atom and volumes by 1.5% on average. Its competing phases and elements may have used any of our builds. Put on one zero, their energies agreed within 0.13 meV per atom in nine of ten, but about one magnetic run in fifty ended in another state."}, "notes": ["A learned potential took the relaxation's first steps, and DFT finished it. No distortion of lower symmetry was looked for, except any that an order of spins or orbitals brings, so the crystal may be unstable against one.", "The hull is built from a list of measured and predicted phases of these elements, in the same method. Most of those were relaxed by a learned potential and then loosely by DFT, which in a few left the potential's cell as it was.", "In our tests the cohesive energies of 22 transition metals missed by 0.4 eV per atom on average, and a compound carries its elements' errors in proportion.", "The states at the Fermi level are averaged over about 0.1 eV.", "A label such as Rh1 counts that element's sites, in the structure's order.", "The formation energy is relative to ω-Ti (lower in r²SCAN than its usual form), bcc V and fcc Rh.", "Our list of phases has no other structure of this formula, so none was compared."], "structure": {"cell": {"a": 3.804, "c": 11.424}, "sites": [["Ti", "2g", 0, 0, 0.3343], ["V", "1a", 0, 0, 0], ["Rh", "1c", 0.5, 0.5, 0], ["Rh", "2e", 0, 0.5, 0.5], ["Rh", "2h", 0.5, 0.5, 0.3314], ["Rh", "4i", 0, 0.5, 0.1619]], "relaxed_in": "r²SCAN", "before_relaxation": {"source": "a calculated one from the Alexandria database", "space_group": "P4/mmm", "cell": {"a": 3.837, "c": 11.525}, "sites": [["Ti", "2g", 0, 0, 0.3341], ["V", "1a", 0, 0, 0], ["Rh", "1c", 0.5, 0.5, 0], ["Rh", "2e", 0, 0.5, 0.5], ["Rh", "2h", 0.5, 0.5, 0.3316], ["Rh", "4i", 0, 0.5, 0.1623]]}}, "values": {"formation_energy_eV_per_atom": -0.592, "energy_above_hull_meV_per_atom": 0, "cohesive_energy_eV_per_atom": 5.84, "band_gap_eV": 0.0, "states_at_fermi_level_per_eV_per_atom": 0.64, "unenhanced_sommerfeld_coefficient_mJ_per_K2_per_mol_of_atoms": 1.5, "density_g_per_cm3": 10.78, "volume_Å3_per_atom": 13.77, "magnetic_order": "none", "dimensions_of_bonding": 3, "is_polar": false, "nearest_neighbours_Å": {"Rh–Rh": 2.65, "V–Rh": 2.65, "Ti–Rh": 2.68}, "neighbours": {"Ti": "12 Rh (4 at 2.68, 4 at 2.69 and 4 at 2.74 Å) [cuboctahedron]", "V": "12 Rh (8 at 2.65 and 4 at 2.69 Å) [cuboctahedron]", "Rh1": "8 Rh at 2.65 Å and 4 V at 2.69 Å [cuboctahedron]", "Rh2": "4 Ti at 2.68 Å and 8 Rh (4 at 2.69 and 4 at 2.71 Å) [cuboctahedron]", "Rh3": "4 Ti at 2.69 Å and 8 Rh at 2.71 Å [cuboctahedron]", "Rh4": "2 V at 2.65 Å, 8 Rh (2 at 2.65, 4 at 2.69 and 2 at 2.71 Å) and 2 Ti at 2.74 Å [cuboctahedron]"}, "shortest_distances_of_other_pairs_Å": {"Ti–Ti": 3.79, "V–V": 3.8, "Ti–V": 3.82}, "lowest_mixture_of_other_formulas": [{"formula": "Ti3VRh12", "space_group": "P4/mmm", "share_of_atoms": 0.889, "formation_energy_eV_per_atom": -0.612, "structure_is_from": "Alexandria"}, {"formula": "VRh3", "space_group": "P6_3/mmc", "share_of_atoms": 0.111, "formation_energy_eV_per_atom": -0.424, "structure_is_from": "the Materials Project"}], "energy_above_that_mixture_meV_per_atom": 0}, "notes_on_the_results": {"notes": ["The VRh₃ in the mixture lies 9 meV per atom below a measured form, which is in space group Pm-3m (COD 1523066).", "The relaxed crystal is itself among the listed phases, one from Alexandria.", "No lower state came from starting with parallel or opposed spins."]}, "run_times": {"relaxation_and_ground_state": ["The learned potential PET-OMat, first guess at the structure, which DFT may not use (12 atoms): 7 s on 4 vCPUs (AMD EPYC).", "r²SCAN single point, 9 runs (12 atoms): from 9 s (243 k-points, light settings) to 19 s (486 k-points) on 4 vCPUs (AMD EPYC), summing to 2.0 min.", "r²SCAN single point, 3 runs (24 atoms, spin-polarised, light settings): from 11 s (100 k-points) to 20 s (128 k-points) on 16 vCPUs (AMD EPYC), summing to 45 s.", "r²SCAN relaxation (12 atoms, 256 k-points, 5 steps): 11 s on 16 vCPUs (AMD EPYC).", "r²SCAN single point with band energies (12 atoms, 256 k-points, bands at 126 k-points): 10 s on 16 vCPUs (AMD EPYC).", "Together these used 26 vCPU-minutes."]}}